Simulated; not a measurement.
{"step": "SiCl3F* → SiCl2F* + Cl*", "face": "NiSi(111)", "about": "Part of a network of reactions for the thermal atomic layer deposition of NiSi on itself. The slab was cut from the crystal at rev-vdW-DF2's lattice (a = 5.156, b = 3.364, c = 5.600 Å), and is 8.2 Å thick, with its lowest 57% of atoms held and Ni and Si outermost. In rev-vdW-DF2 it had the lowest surface energy, by only 1 to 3%, of 39 endings of 9 low-index faces that aren't polar, each in its smallest cell, at chemical potentials midway between those of the film's equilibria with its two neighbouring solids. In rev-vdW-DF2's tests of this slab with Cl, CO and an adatom, a finer k-mesh than the energies' moved an energy of adsorption by up to 0.01 eV (0.8%), a wider cell (where the site was the same) by 0.009 eV (0.7%), and more held layers by 0.03 eV (2.3%), where the percentages are of those energies' mean size.", "method": "Plane-wave PAW DFT in our DFT code. rev-vdW-DF2 made the structures and vibrations, from starts that learned potentials proposed, and r²SCAN+rVV10, optB88-vdW and RPBE are single points on those structures. optB88-vdW is close kin to rev-vdW-DF2, so their agreement shows little, and RPBE has no dispersion, so it binds large fragments too weakly. A star marks what is adsorbed. Each fragment is alone in its cell on a clean face, where a film that grows is crowded and rough. Energies are electronic, with no zero-point energy unless they say so. The slab is Ni42Si48, with its lowest 51 atoms held, in a cell of 1.16 nm² by 27.5 Å, with a dipole correction. Its k-mesh is 2×2 shifted for structures and 3×3 shifted for energies, which are extrapolated from a Gaussian smearing of 0.2 eV. Each energy had a search for lower electronic states. rev-vdW-DF2's also tested for a magnet, and the other methods have spin only where it found one. Wavenumbers are with the slab held still, so by the reduced mass the stretch of a bond to one of its atoms is too low, by up to about half where that atom is much the lighter. Reactants and products are each at their lowest found, and apart, from runs that aren't among those timed here. For a metal complex that any cycle doses, a whole silane, H2, O2, O3 and N2O, that is only among the forms in which it lands from the gas. Free molecules and solids were relaxed in rev-vdW-DF2 too, in cells and meshes of their own, and each method has one cutoff for them and the slab. Atoms count as bonded within 1.22 times the sum of their covalent radii plus 0.1 Å, and hollows of different stacking aren't told apart.", "search": "The learned potential PET-MAD began 18 scans and 40 guesses with the bonds half made, and refined the lowest, which it also tried at 24 other places. Another learned potential climbed from 32 copies of the lowest tops. DFT tried 3 of the lowest paths, and a lower one may exist. Moves between sites and conformers are taken to be faster than the step. One calculator jumped between all these structures, which is the likely cause of any warning on its trajectory's energy.", "known_errors": ["Against 15 barriers of small molecules on Ru, Rh, Ir and NiAl, derived from measurements (three are those of functionals that match molecular beams, one of them RPBE), the mean absolute error was 0.41 eV (46% of the mean size) in rev-vdW-DF2, 0.50 (55%) in r²SCAN+rVV10, 0.35 (39%) in optB88-vdW and 0.16 (18%) in RPBE. On average rev-vdW-DF2 put the 7 from the gas 0.56 eV (77%) too low, the 5 splittings on the surface 0.29 eV (31%) too low and the 3 recombinations 0.28 eV (22%) too high. In rev-vdW-DF2, 29 differences between them of over 0.2 eV (0.87 on average) were 58% off, and 86% had the right sign. So rev-vdW-DF2 missed our pass mark (0.2 eV and 25%, with differences under 50% off and 85% right in sign). RPBE met it. Trends between faces are barely tested. No measured case had a halogen, a precursor or a large ligand, or was on Mo or a silicide.", "A random 162 steps were searched again on PET-MAD alone, about three times as hard and from another seed. In rev-vdW-DF2 its top was over 0.1 eV lower (about 14% of a typical barrier) in 24, and that much higher in 11. Only 10 of the lower ones were converged saddles that lead to the products, and those were at most 0.5 eV lower.", "As a test of the program alone, VASP made r²SCAN+rVV10 single points on the same structures for 1099 steps of smaller fragments without spin. Its barriers differed from our DFT code's by a mean 0.004 eV (0.6% of their mean size), and by at most 0.03."], "outcome": "The top is a saddle that was converged on DFT's forces, with a negative curvature along its mode. DFT relaxations from its two sides gave the structures before and after it. Those could stop at 0.05 eV/Å, so either may be a shelf and no true minimum.", "top_above_the_reactants_eV": {"rev-vdW-DF2": 0.56, "r²SCAN+rVV10": 0.63, "optB88-vdW": 0.59, "RPBE": 0.75, "range": "0.19 eV, 30% of their mean size (0.07 eV without RPBE)"}, "top_above_the_free_molecule_eV": {"rev-vdW-DF2": 0.17, "r²SCAN+rVV10": 0.21, "optB88-vdW": 0.09, "RPBE": 0.97, "range": "0.88 eV, 244% of their mean size (0.12 eV without RPBE)", "signs": "agree"}, "reaction_energy_eV": {"rev-vdW-DF2": -1.43, "r²SCAN+rVV10": -1.57, "optB88-vdW": -1.42, "RPBE": -1.25, "range": "0.32 eV, 23% of their mean size (0.15 eV without RPBE)", "signs": "agree"}, "rates": {"about": "By transition-state theory, at kT/h over the highest in free energy of the top and the two sides, with no tunnelling, diffusion or count of equivalent paths. Where two fragments meet, a constant is per site, and is to be multiplied by both coverages. The adsorbate's atoms vibrate harmonically on a rigid slab, with imaginary modes and those under 50 cm⁻¹ raised to that, which understates the entropy of what is loosely bound.", "°C": [200, 300, 400], "forward": {"rev-vdW-DF2_zero_point_change_to_the_top_eV": -0.03, "rev-vdW-DF2_prefactor_over_the_top_at_300_°C_per_s": "1.4e+12", "log10_rate_constant_per_s": {"rev-vdW-DF2": [6.4, 7.4, 8.2], "r²SCAN+rVV10": [5.7, 6.9, 7.7], "optB88-vdW": [6.1, 7.2, 8.0], "RPBE": [4.4, 5.8, 6.7], "range": [2.0, 1.6, 1.5], "range_without_RPBE": [0.7, 0.5, 0.5]}}, "backward": {"rev-vdW-DF2_zero_point_change_to_the_top_eV": -0.01, "rev-vdW-DF2_prefactor_over_the_top_at_300_°C_per_s": "2.9e+12", "log10_rate_constant_per_s": {"rev-vdW-DF2": [-8.6, -4.9, -2.3], "r²SCAN+rVV10": [-10.9, -6.8, -3.9], "optB88-vdW": [-8.8, -5.1, -2.5], "RPBE": [-8.8, -5.1, -2.5], "range": [2.3, 1.9, 1.6], "range_without_RPBE": [2.3, 1.9, 1.6]}}, "from_the_gas": {"about": "Of an ideal gas that is trapped at every collision, and then either leaves or takes this step, on 15 sites a nm².", "collisions_per_site_and_s_at_10_Pa": [6500.0, 5900.0, 5500.0], "log10_chance_per_collision": {"rev-vdW-DF2": [-6.1, -5.6, -5.2], "r²SCAN+rVV10": [-6.5, -5.9, -5.5], "optB88-vdW": [-5.3, -4.9, -4.6], "RPBE": [-14.7, -12.7, -11.2], "range": [9.4, 7.8, 6.6], "range_without_RPBE": [1.2, 1.0, 0.9]}}}, "in_rev-vdW-DF2": {"apart": {"SiCl3F*": "no bond to the slab", "Cl*": "Cl to 1 Si", "SiCl2F*": "Si to 1 Si"}, "along_the_path": {"before": {"eV_against_the_top_on_the_structures_mesh": -0.49, "parting_Si2–Cl3_Å": 2.03, "bonded": "no bond to the slab"}, "top": {"eV_against_the_top_on_the_structures_mesh": 0.0, "parting_Si2–Cl3_Å": 2.13, "bonded": "Si to 1 Si; Cl to 1 Ni"}, "after": {"eV_against_the_top_on_the_structures_mesh": -1.33, "parting_Si2–Cl3_Å": 4.17, "bonded": "Si to 1 Si; Cl to 1 Ni and 1 Si"}}, "at_the_top": {"bonds_to_the_slab_Å": {"Si2–Si(s)": [2.84], "Cl3–Ni(s)": [2.65]}, "own_bonds_Å": {"F1–Si2": 1.61, "Si2–Cl3": 2.13, "Si2–Cl4": 2.07, "Si2–Cl5": 2.08}, "bader_charge_e": -0.22, "bader_charges_e": {"F1": -0.86, "Si2": 2.77, "Cl3": -0.69, "Cl4": -0.72, "Cl5": -0.72}, "work_function_eV": {"clean": 4.92, "with_it": 5.41}, "d_band_centre_of_the_bonded_atoms_when_clean_eV": -2.02, "largest_move_of_a_slab_atom_Å": 0.18, "wavenumbers_cm-1": "104i 23 30 31 66 70 143 156 191 228 249 366 487 516 837", "structure_Å": "F1 0.00 0.00 2.74; Si2 -0.98 -1.26 2.93; Cl3 -0.21 -3.18 2.46; Cl4 -0.92 -1.45 4.99; Cl5 -3.02 -0.94 2.65; Si(s) -0.94 -1.05 0.10; Ni(s) -0.31 -3.34 -0.19"}}, "notes": ["SiCl3F* is taken as it lands from the gas, with no full bond from its Si to the slab. A form with one may be much lower, and may be the one in which it lands on another face.", "In RPBE the reactant lies above the free molecule at this structure, so that method's rates here mean little."], "run_times": ["a search for a fragment's poses with the learned potential PET-MAD (95 atoms): 765 s on 16 vCPUs (AMD EPYC).", "a search for a step's saddles with the learned potential PET-MAD (95 atoms): 2,586 s on 16 vCPUs (AMD EPYC).", "rev-vdW-DF2 search for a saddle and its ends in our DFT code, with the learned potential PET-MAD choosing the steps, 2 runs (95 atoms): 979 to 1,493 s each on 16 vCPUs (AMD EPYC).", "rev-vdW-DF2 relaxation of a slab in our DFT code (90 atoms): 40 s on 16 vCPUs (AMD EPYC).", "rev-vdW-DF2 single point on a slab in our DFT code, with a search for lower electronic states, 3 runs (90 to 95 atoms): 25 to 561 s each on 16 vCPUs (AMD EPYC).", "r²SCAN+rVV10 single point on a slab in our DFT code, with a search for lower electronic states, 2 runs (90 to 95 atoms): 171 to 283 s each on 16 vCPUs (AMD EPYC).", "optB88-vdW single point on a slab in our DFT code, with a search for lower electronic states, 2 runs (90 to 95 atoms): 38 to 83 s each on 16 vCPUs (AMD EPYC).", "RPBE single point on a slab in our DFT code, with a search for lower electronic states, 2 runs (90 to 95 atoms): 40 to 76 s each on 16 vCPUs (AMD EPYC).", "searches for saddles and their ends with a learned potential, and not DFT (95 atoms): 19 s on one shared H100.", "rev-vdW-DF2 force constants of an adsorbate by finite differences in our DFT code (95 atoms): 900 s on 16 vCPUs (AMD EPYC)."]}